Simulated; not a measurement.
{"step": "Al(CH3)* + H* → Al* + CH4*", "face": "NiAl(110)", "about": "Part of a network of reactions for the thermal atomic layer deposition of NiAl on itself. The slab was cut from the crystal at rev-vdW-DF2's lattice (a = 2.881 Å), and is 6.2 Å thick, with its lowest 50% of atoms held and Al and Ni outermost. In rev-vdW-DF2 it had the lowest surface energy of 8 endings of 5 low-index faces that aren't polar, each in its smallest cell, at chemical potentials midway between those of the film's equilibria with its two neighbouring solids. In rev-vdW-DF2's tests of this slab with Cl, CO and an adatom, a finer k-mesh than the energies' moved an energy of adsorption by up to 0.02 eV (1.2%), a wider cell (where the site was the same) by 0.01 eV (1.1%), and more held layers by 0.04 eV (2.9%), where the percentages are of those energies' mean size.", "method": "Plane-wave PAW DFT in our DFT code. rev-vdW-DF2 made the structures and vibrations, from starts that learned potentials proposed, and r²SCAN+rVV10, optB88-vdW and RPBE are single points on those structures. optB88-vdW is close kin to rev-vdW-DF2, so their agreement shows little, and RPBE has no dispersion, so it binds large fragments too weakly. A star marks what is adsorbed. Each fragment is alone in its cell on a clean face, where a film that grows is crowded and rough. Energies are electronic, with no zero-point energy unless they say so. The slab is Al32Ni32, with its lowest 32 atoms held, in a cell of 0.94 nm² by 25 Å, with a dipole correction. Its k-mesh is 2×2 shifted for structures and 3×3 for energies, which are extrapolated from a Gaussian smearing of 0.2 eV. Each energy had a search for lower electronic states. rev-vdW-DF2's also tested for a magnet, and the other methods have spin only where it found one. Wavenumbers are with the slab held still, so by the reduced mass the stretch of a bond to one of its atoms is too low, by up to about half where that atom is much the lighter. Reactants and products are each at their lowest found, and apart, from runs that aren't among those timed here. Atoms count as bonded within 1.22 times the sum of their covalent radii plus 0.1 Å, and hollows of different stacking aren't told apart.", "search": "The learned potential PET-MAD began 18 scans and 40 guesses with the bonds half made, and refined the lowest, which it also tried at 24 other places. Another learned potential climbed from 32 copies of the lowest tops. DFT tried 2 of the lowest paths, and a lower one may exist. Moves between sites and conformers are taken to be faster than the step. One calculator jumped between all these structures, which is the likely cause of any warning on its trajectory's energy.", "known_errors": ["Against 15 barriers of small molecules on Ru, Rh, Ir and NiAl, derived from measurements (three are those of functionals that match molecular beams, one of them RPBE), the mean absolute error was 0.41 eV (46% of the mean size) in rev-vdW-DF2, 0.50 (55%) in r²SCAN+rVV10, 0.35 (39%) in optB88-vdW and 0.16 (18%) in RPBE. On average rev-vdW-DF2 put the 7 from the gas 0.56 eV (77%) too low, the 5 splittings on the surface 0.29 eV (31%) too low and the 3 recombinations 0.28 eV (22%) too high. In rev-vdW-DF2, 29 differences between them of over 0.2 eV (0.87 on average) were 58% off, and 86% had the right sign. So rev-vdW-DF2 missed our pass mark (0.2 eV and 25%, with differences under 50% off and 85% right in sign). RPBE met it. Trends between faces are barely tested. No measured case had a halogen, a precursor or a large ligand, or was on Mo or a silicide.", "In all 26 whole reactions that were checked against tabulated enthalpies (of metal halides, carbonyls and RuO₄), all four methods put the way from the gaseous precursor to the film too far uphill, by a mean 1.6 to 1.9 eV a molecule (47% to 57% of the mean size). Their spread doesn't show this error, and how it's shared among the steps is unknown.", "A random 162 steps were searched again on PET-MAD alone, about three times as hard and from another seed. In rev-vdW-DF2 its top was over 0.1 eV lower (about 14% of a typical barrier) in 24, and that much higher in 11. Only 10 of the lower ones were converged saddles that lead to the products, and those were at most 0.5 eV lower.", "As a test of the program alone, VASP made r²SCAN+rVV10 single points on the same structures for 1099 steps of smaller fragments without spin. Its barriers differed from our DFT code's by a mean 0.004 eV (0.6% of their mean size), and by at most 0.03."], "outcome": "The top is a saddle that was converged on DFT's forces, with a negative curvature along its mode. DFT relaxations from its two sides gave the structures before and after it. Those could stop at 0.05 eV/Å, so either may be a shelf and no true minimum.", "top_above_the_reactants_eV": {"rev-vdW-DF2": 1.85, "r²SCAN+rVV10": 2.02, "optB88-vdW": 1.87, "RPBE": 1.92, "range": "0.17 eV, 9% of their mean size (0.17 eV without RPBE)"}, "reaction_energy_eV": {"rev-vdW-DF2": 0.68, "r²SCAN+rVV10": 1.0, "optB88-vdW": 0.61, "RPBE": 0.6, "range": "0.40 eV, 55% of their mean size (0.39 eV without RPBE)", "signs": "agree"}, "rates": {"about": "By transition-state theory, at kT/h over the highest in free energy of the top and the two sides, with no tunnelling, diffusion or count of equivalent paths. Where two fragments meet, a constant is per site, and is to be multiplied by both coverages. The adsorbate's atoms vibrate harmonically on a rigid slab, with imaginary modes and those under 50 cm⁻¹ raised to that, which understates the entropy of what is loosely bound.", "°C": [200, 300, 400], "forward": {"rev-vdW-DF2_zero_point_change_to_the_top_eV": -0.03, "rev-vdW-DF2_prefactor_over_the_top_at_300_°C_per_s": "3.6e+12", "log10_rate_constant_per_s": {"rev-vdW-DF2": [-6.9, -3.5, -1.1], "r²SCAN+rVV10": [-8.8, -5.0, -2.4], "optB88-vdW": [-7.2, -3.7, -1.3], "RPBE": [-7.7, -4.1, -1.6], "range": [1.9, 1.5, 1.3], "range_without_RPBE": [1.9, 1.5, 1.3]}}, "backward": {"rev-vdW-DF2_zero_point_change_to_the_top_eV": -0.14, "rev-vdW-DF2_prefactor_over_the_top_at_300_°C_per_s": "4.4e+10", "log10_rate_constant_per_s": {"rev-vdW-DF2": [-0.3, 1.6, 2.9], "r²SCAN+rVV10": [1.2, 2.9, 4.0], "optB88-vdW": [-1.3, 0.7, 2.2], "RPBE": [-1.9, 0.3, 1.8], "range": [3.1, 2.6, 2.2], "range_without_RPBE": [2.5, 2.2, 1.8]}}}, "in_rev-vdW-DF2": {"apart": {"Al(CH3)*": "Al to 2 Al and 2 Ni", "H*": "H to 1 Al and 2 Ni", "Al*": "Al to 2 Al and 2 Ni", "CH4*": "no bond to the slab"}, "along_the_path": {"before": {"eV_against_the_top_on_the_structures_mesh": -1.71, "parting_Al1–C2_Å": 1.96, "forming_C2–H6_Å": 3.04, "bonded": "Al to 2 Al and 2 Ni; H to 1 Ni"}, "top": {"eV_against_the_top_on_the_structures_mesh": 0.0, "parting_Al1–C2_Å": 2.17, "forming_C2–H6_Å": 1.45, "bonded": "Al to 2 Al and 2 Ni"}, "after": {"eV_against_the_top_on_the_structures_mesh": -1.18, "parting_Al1–C2_Å": 4.38, "forming_C2–H6_Å": 1.1, "bonded": "Al to 2 Al and 2 Ni"}}, "at_the_top": {"bonds_to_the_slab_Å": {"Al1–Ni(s)": [2.29, 2.43], "Al1–Al(s)": [2.75, 2.77]}, "own_bonds_Å": {"Al1–C2": 2.17, "C2–H3": 1.1, "C2–H4": 1.1, "C2–H5": 1.1, "Al1–H6": 1.78}, "bader_charge_e": 0.65, "bader_charges_e": {"Al1": 1.07, "C2": -0.49, "H3": 0.04, "H4": 0.06, "H5": 0.04, "H6": -0.07}, "work_function_eV": {"clean": 4.89, "with_it": 4.02}, "d_band_centre_of_the_bonded_atoms_when_clean_eV": -1.53, "largest_move_of_a_slab_atom_Å": 0.15, "wavenumbers_cm-1": "1284i 58 113 124 140 173 245 393 457 784 871 1129 1322 1397 1530 2918 2991 3024", "structure_Å": "Al1 0.00 0.00 1.74; C2 -0.84 -1.29 3.27; H3 0.12 -1.55 3.76; H4 -1.47 -2.19 3.29; H5 -1.38 -0.51 3.82; H6 -0.99 -1.48 1.84; Al(s) -1.78 1.11 -0.03; Al(s) 1.66 -1.32 -0.04; Ni(s) -0.94 -1.35 -0.05; Ni(s) 0.81 1.13 -0.08"}}, "run_times": ["a search for a fragment's poses with the learned potential PET-MAD (69 atoms): 110 s on 16 vCPUs (AMD EPYC).", "a search for a step's saddles with the learned potential PET-MAD (70 atoms): 848 s on 16 vCPUs (AMD EPYC).", "rev-vdW-DF2 search for a saddle and its ends in our DFT code, with the learned potential PET-MAD choosing the steps (70 atoms): 471 s on 16 vCPUs (AMD EPYC).", "rev-vdW-DF2 relaxation of a slab in our DFT code (64 atoms): 23 s on 16 vCPUs (AMD EPYC).", "rev-vdW-DF2 single point on a slab in our DFT code, with a search for lower electronic states, 3 runs (64 to 70 atoms): 12 to 166 s each on 16 vCPUs (AMD EPYC).", "r²SCAN+rVV10 single point on a slab in our DFT code, with a search for lower electronic states, 2 runs (64 to 70 atoms): 68 to 77 s each on 16 vCPUs (AMD EPYC).", "optB88-vdW single point on a slab in our DFT code, with a search for lower electronic states, 2 runs (64 to 70 atoms): 25 to 31 s each on 16 vCPUs (AMD EPYC).", "RPBE single point on a slab in our DFT code, with a search for lower electronic states, 2 runs (64 to 70 atoms): 17 to 18 s each on 16 vCPUs (AMD EPYC).", "searches for saddles and their ends with a learned potential, and not DFT (70 atoms): 18 s on one shared H100.", "rev-vdW-DF2 force constants of an adsorbate by finite differences in our DFT code (70 atoms): 314 s on 16 vCPUs (AMD EPYC)."]}